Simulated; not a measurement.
{"formula": "Rb2BeTe2", "space_group": "Ibam", "property": "band gap", "method": {"name": "HSE06, without phonons or spin–orbit coupling, but for the values that name the coupling", "program": "dft", "known_error": "In our tests on 150 semiconductors to which it gave 1 to 4 eV, HSE06 missed the measured gap by 0.3 eV on average, and was up to about 1 eV too narrow in ionic ones."}, "notes": ["HSE06's band edges were sought on its k-mesh, at points where the ground state's bands lie at or near their edges, and where its own levels pointed to a narrower gap. So a place that symmetry doesn't fix is usually taken from those bands, and is only rough.", "The change that spin–orbit coupling makes to the gap is from HSE06 made self-consistent with it.", "In our tests on 16 gaps under 4 eV, HSE06 with the coupling was 0.2 eV narrower than measured on average, and it can be 1 eV narrower in an ionic crystal.", "Coordinates of k are in the reciprocal axes of the conventional cell."], "structure": {"cell": {"a": 7.391, "b": 14.279, "c": 6.708}, "sites": [["Rb", "8j", 0.1736, 0.3561, 0], ["Be", "4a", 0, 0, 0.25], ["Te", "8j", 0.1727, 0.0969, 0]], "relaxed_in": "r²SCAN+rVV10", "starting_structure": "a calculated one, made by putting other elements into a structure from the Materials Project or the Crystallography Open Database and relaxing it with the learned potential PET-OMat"}, "values": {"band_gap_eV": 3.27, "gap_type": "indirect", "valence_top_at": "zone-boundary point k = (0, 1, 0)", "conduction_bottom_at": "near k = (0, 1, 0.38)", "least_direct_gap_eV": 3.37, "least_direct_gap_at": "near k = (0, 1, 0.38)", "band_gap_with_spin_orbit_eV": 3.12, "least_direct_gap_with_spin_orbit_eV": 3.18}, "ground_state": {"method": "r²SCAN+rVV10", "program": "dft", "energy_above_hull_meV_per_atom": 0, "band_gap_eV": 2.83, "band_gap_with_spin_orbit_eV": 2.72, "magnetic_order": "none"}, "run_times": {"this_property": ["HSE06 single point with band energies, 2 runs (10 atoms): 13 s (16 k-points, bands at 2 k-points) and 16 s (32 k-points, bands at 6 k-points) on 16 vCPUs (AMD EPYC).", "HSE06+SOC single point with band energies (10 atoms, 16 k-points, bands at 2 k-points): 65 s on 16 vCPUs (AMD EPYC).", "Together these used 25 vCPU-minutes."]}}